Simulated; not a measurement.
{"formula": "InPO4", "space_group": "Pnma", "property": "spin–orbit splittings at the band edges", "method": {"name": "r²SCAN with spin–orbit coupling", "program": "dft", "known_error": "In our tests on 11 semiconductors with no atom heavier than tellurium, r²SCAN's split-off energies were typically 5% under the measured ones (in Carrier and Wei, arXiv:cond-mat/0403409), while its gaps are usually too narrow, and its spin splittings have had only one test against measurement (Sakano et al., arXiv:1205.3005)."}, "notes": ["The bands, and so the gap, were made self-consistent with spin–orbit coupling, with no atom moved.", "The crystal has an inversion, which with time reversal keeps every level twofold, so no band's spins are split.", "Coordinates of k are in the reciprocal axes of the conventional cell.", "The remaining notes are on the crystal's structure and ground state.", "A real form can lie above another if it is made at high pressure or temperature. DFT can also misrank two forms, as r²SCAN puts rutile above anatase, and hcp Co above bcc.", "The gap in r²SCAN is typically 20 to 30% too narrow, by our tests."], "values": {"r²SCAN_gap_without_the_coupling_eV": 3.74, "r²SCAN_gap_with_the_coupling_eV": 3.74, "valence_top_at": "near k = (0, 0, 0.48)", "conduction_bottom_at": "Γ", "valence_spin_splitting_meV": 0, "valence_spin_splitting_coefficient_α_eV_Å": 0, "conduction_spin_splitting_meV": 0, "conduction_spin_splitting_coefficient_α_eV_Å": 0}, "measured": ["Measured on InPO4 (orthorhombic, Cmcm): band gap 4.5 eV."], "structure": {"cell": {"a": 8.926, "b": 6.923, "c": 4.829}, "sites": [["In", "4a", 0, 0, 0], ["P", "4c", 0.1774, 0.25, 0.4822], ["O", "4c", 0.1219, 0.25, 0.7877], ["O", "4c", 0.3527, 0.25, 0.4611], ["O", "8d", 0.1256, 0.0639, 0.3459]], "relaxed_in": "r²SCAN", "starting_structure": "a calculated one from the Materials Project"}, "ground_state": {"method": "r²SCAN", "program": "dft", "energy_above_hull_meV_per_atom": 6, "magnetic_order": "none"}, "notes_on_the_results": {"notes": ["Without the coupling, neither edge is a threefold level that lies clear of the other bands, so no split-off energy is given.", "The remaining notes are on the crystal's structure and ground state.", "The crystal lies 6 meV per atom above another structure of this formula, a measured one (COD 2310636) in space group Cmcm."]}, "run_times": {"this_property": ["r²SCAN+SOC single point with band energies (24 atoms, 36 k-points, with a search for the band edges over many further k-points): 13 s on 16 vCPUs (AMD EPYC)."]}}